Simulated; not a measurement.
{"formula": "Pd5Bi2", "space_group": "Cccm", "property": "relaxed structure and formation energy", "method": {"name": "r²SCAN", "program": "dft", "known_error": "On compounds other than oxides and halides in our tests, it missed measured formation enthalpies by 0.06 eV per atom and volumes by 1.6% on average. Its competing phases and elements may have used any of our builds. Put on one zero, their energies agreed within 0.13 meV per atom in nine of ten, but about one magnetic run in fifty ended in another state."}, "notes": ["A learned potential took the relaxation's first steps, and DFT finished it. No distortion of lower symmetry was looked for, except any that an order of spins or orbitals brings, so the crystal may be unstable against one.", "The values with spin–orbit coupling rest on a further run, with no atom moved. All the others leave it out. In our tests on four compounds of Pb, formation energies lay 0.12 eV per atom below measured enthalpies on average without the coupling, and 0.03 below with it.", "The hull is built from a list of measured and predicted phases of these elements, in the same method. Most of those were relaxed by a learned potential and then loosely by DFT, which in a few left the potential's cell as it was.", "In our tests the cohesive energies of 22 transition metals missed by 0.4 eV per atom on average, and a compound carries its elements' errors in proportion.", "Without spin–orbit coupling, which lowers free atoms of Tl, Pb, Bi and Po, the cohesive energy is too high.", "The states at the Fermi level are averaged over about 0.1 eV.", "A label such as Pd1 counts that element's sites, in the structure's order.", "The formation energy is relative to fcc Pd (ferromagnetic in r²SCAN, unlike the real metal; the moments lower that metal by about 10 meV per Pd atom) and rhombohedral Bi."], "structure": {"cell": {"a": 6.824, "b": 12.725, "c": 5.846}, "sites": [["Pd", "4a", 0, 0, 0.25], ["Pd", "8h", 0, 0.228, 0.25], ["Pd", "8l", 0.2113, 0.3803, 0], ["Bi", "8l", 0.2048, 0.6063, 0]], "relaxed_in": "r²SCAN", "before_relaxation": {"source": "a calculated one from the Alexandria database", "space_group": "Cccm", "cell": {"a": 6.96, "b": 12.796, "c": 5.861}, "sites": [["Pd", "4a", 0, 0, 0.25], ["Pd", "8h", 0, 0.227, 0.25], ["Pd", "8l", 0.2129, 0.3788, 0], ["Bi", "8l", 0.201, 0.6054, 0]]}}, "values": {"formation_energy_eV_per_atom": -0.229, "energy_above_hull_meV_per_atom": 27, "cohesive_energy_eV_per_atom": 3.81, "band_gap_eV": 0.0, "states_at_fermi_level_per_eV_per_atom": 0.49, "unenhanced_sommerfeld_coefficient_mJ_per_K2_per_mol_of_atoms": 1.16, "density_g_per_cm3": 12.43, "volume_Å3_per_atom": 18.13, "magnetic_order": "none", "formation_energy_with_spin_orbit_eV_per_atom": -0.173, "band_gap_with_spin_orbit_eV": 0.0, "states_at_fermi_level_with_spin_orbit_per_eV_per_atom": 0.5, "dimensions_of_bonding": 3, "is_polar": false, "nearest_neighbours_Å": {"Pd–Pd": 2.81, "Pd–Bi": 2.83}, "neighbours": {"Pd1": "4 Bi at 2.83 Å and 8 Pd (4 at 2.89, 2 at 2.90 and 2 at 2.92 Å) [cuboctahedron]", "Pd2": "7 Pd at 2.81 to 2.92 Å and 4 Bi (2 at 2.92 and 2 at 2.93 Å)", "Pd3": "6 Pd (2 at 2.81, 2 at 2.82 and 2 at 2.89 Å) and 4 Bi (1 at 2.84, 1 at 2.88 and 2 at 2.93 Å)", "Bi": "10 Pd at 2.83 to 2.93 Å"}, "shortest_distances_of_other_pairs_Å": {"Bi–Bi": 3.71}, "lowest_mixture_of_other_formulas": [{"formula": "Pd3Bi", "space_group": "Pmma", "share_of_atoms": 0.857, "formation_energy_eV_per_atom": -0.239, "structure_is_from": "the Materials Project"}, {"formula": "PdBi", "space_group": "P6_3/mmc", "share_of_atoms": 0.143, "formation_energy_eV_per_atom": -0.298, "structure_is_from": "the Materials Project"}], "energy_above_that_mixture_meV_per_atom": 19}, "notes_on_the_results": {"notes": ["The crystal lies 27 meV per atom above another structure of this formula, one from the Materials Project in space group C2/m. That structure has a formation energy of −0.256 eV per atom and 18.1 Å³ per atom, and is listed with 14 atoms in its primitive cell. On its own mesh of k-points, that structure's gap is zero in r²SCAN. The Materials Project or the COD lists a sample in that space group.", "No lower state came from starting with parallel spins."]}, "run_times": {"relaxation_and_ground_state": ["The learned potential PET-MAD, first guess at the structure, which DFT may not use (14 atoms): 15 s on 4 vCPUs (AMD EPYC).", "r²SCAN single point, 4 runs (14 atoms): from 10 s (32 k-points, spin-polarised) to 27 s (120 k-points, spin-polarised, light settings) on 4 vCPUs, summing to 84 s.", "r²SCAN single point (14 atoms, 336 k-points): 15 s on 16 vCPUs (Intel Xeon).", "r²SCAN relaxation (14 atoms, 160 k-points, 5 steps): 12 s on 16 vCPUs (Intel Xeon).", "r²SCAN single point with band energies (14 atoms, 200 k-points, bands at 166 k-points): 30 s on 16 vCPUs (Intel Xeon).", "r²SCAN single point with density of states (14 atoms, 90 k-points, 720-point k-mesh for the density of states): 14 s on 16 vCPUs (Intel Xeon).", "r²SCAN+SOC single point with density of states (14 atoms, 90 k-points, 720-point k-mesh for the density of states): 63 s on 16 vCPUs (Intel Xeon).", "Together these used 42 vCPU-minutes."]}}